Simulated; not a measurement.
{"formula": "Ag2MnCr2Se6", "space_group": "C2/m", "property": "Bader charges", "method": {"name": "r²SCAN, with Bader's analysis of the density", "program": "our DFT code", "known_error": "In our tests on over 100 crystals, our DFT code's and VASP's mean charges of an element differed by 0.01 e in the median, and by about 0.3 e at most, in perchlorates, where our DFT code's match a calculation with all the electrons."}, "notes": ["A Bader charge is not an oxidation state: in a salt it's usually smaller, and in an alloy it also counts how the atoms share the space.", "Our own script averages the atoms' charges, and gives any maximum of the density on a bond between two like atoms of a non-metal or metalloid to those atoms.", "The remaining notes are on the crystal's structure and ground state.", "r²SCAN can choose the wrong magnetic order, or give one to a crystal that really has none."], "caution": "The crystal's structure or ground state is in some doubt; see the notes after the results.", "structure": {"cell": {"a": 6.359, "b": 11.011, "c": 6.921, "beta": 77.66}, "sites": [["Ag", "4g", 0, 0.1407, 0], ["Mn", "2c", 0, 0, 0.5], ["Cr", "4h", 0, 0.3322, 0.5], ["Se", "4i", 0.2812, 0, 0.7033], ["Se", "8j", 0.2113, 0.1667, 0.2934]], "relaxed_in": "r²SCAN", "starting_structure": "a calculated one from the Alexandria database"}, "values": {"mean_charges_e": {"Ag": 0.44, "Mn": 1.19, "Cr": 1.26, "Se": -0.76}, "mean_basin_volumes_Å3": {"Ag": 20.6, "Mn": 10.5, "Cr": 10.7, "Se": 27.1}}, "ground_state": {"method": "r²SCAN", "program": "our DFT code", "energy_above_hull_meV_per_atom": 31, "magnetic_order": "antiferromagnetic"}, "notes_on_the_results": {"notes": ["The remaining notes are on the crystal's structure and ground state.", "The crystal's relaxation moved far from the starting structure.", "Calculated moments can open a gap as narrow as this crystal's in one that is really a metal, as r²SCAN's do in TaSe₂, though a real gap may also be wider."]}, "run_times": {"this_property": ["Our DFT code, r²SCAN single point with Bader charges (22 atoms, 189 k-points, spin-polarised): 93 s on 16 vCPUs (AMD EPYC)."]}}